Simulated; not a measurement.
{"material": "amorphous In₆₇Zn₃₃ oxide", "nominal_atomic_percent": {"In": 28.69, "O": 57.17, "Zn": 14.13}, "how_its_cells_were_made": "The learned potential PET-MAD-S 1.6 cooled 6 melts of about 99 atoms (starting temperature 3100 to 3500 K) at 70 to 230 K/ps, with its pressure corrected to DFT's, to 45% of their starting temperature, and then to 300 K in a few ps. VASP, in r²SCAN+rVV10 without spin, then relaxed each glass's atoms and volume at 0 K. Springs kept the hot anions from pairing. So fast a quench leaves more disorder than a real glass has, and the composition may really crystallise or unmix.", "cell": "Number 4 of 6. One cell's values scatter about the glass's.", "atoms_in_the_cell": {"In": 30, "O": 59, "Zn": 14}, "structure": {"method": "A learned potential's quench, last relaxed in r²SCAN+rVV10 by our DFT code.", "cubic_cell_side_angstrom": 10.999, "positions_angstrom": {"In": [[0.25, 7.79, 10.6], [9.74, 10.94, 9.25], [5.45, 6.57, 10.19], [6.35, 9.57, 4.3], [8.38, 9.76, 1.39], [2.86, 10.98, 10.26], [8.13, 8.16, 9.35], [10.92, 5.65, 5.18], [4.2, 0.86, 5.0], [8.27, 5.41, 0.11], [2.72, 4.99, 3.73], [7.79, 5.26, 7.23], [2.76, 8.19, 8.57], [3.0, 8.29, 4.75], [5.94, 7.14, 2.52], [7.38, 1.53, 3.8], [8.39, 4.52, 3.23], [5.7, 4.17, 5.02], [7.04, 0.42, 6.92], [10.15, 10.62, 5.05], [1.66, 0.28, 6.98], [5.72, 8.33, 7.14], [2.22, 3.34, 7.0], [0.62, 2.22, 10.22], [0.58, 4.54, 1.39], [3.44, 8.87, 1.38], [5.12, 4.24, 1.77], [10.91, 5.29, 8.53], [0.41, 2.2, 3.62], [0.09, 7.79, 2.9]], "O": [[7.69, 4.9, 5.2], [6.93, 6.8, 8.27], [6.44, 3.29, 3.26], [8.82, 1.18, 7.77], [7.04, 9.67, 8.14], [9.69, 6.37, 9.9], [6.81, 7.81, 5.4], [5.02, 2.29, 0.99], [0.17, 1.48, 5.59], [2.2, 8.68, 10.62], [8.06, 10.92, 5.04], [9.25, 3.95, 7.96], [6.98, 5.44, 1.86], [5.38, 10.27, 6.07], [2.58, 10.33, 5.25], [2.85, 10.25, 8.32], [2.53, 10.95, 1.39], [1.95, 8.82, 2.92], [1.65, 6.67, 4.5], [9.22, 2.55, 3.49], [4.87, 10.4, 0.11], [3.51, 4.27, 5.51], [0.69, 4.28, 3.65], [2.75, 2.11, 10.47], [0.89, 4.34, 10.22], [7.25, 7.31, 0.01], [5.56, 0.36, 3.41], [6.08, 1.5, 8.85], [7.44, 8.61, 2.78], [10.34, 9.03, 1.23], [9.6, 6.24, 3.65], [4.53, 7.18, 1.0], [5.7, 4.46, 7.16], [8.02, 10.15, 10.42], [10.91, 10.09, 6.96], [10.16, 8.62, 4.58], [6.05, 2.0, 5.73], [3.45, 1.69, 6.83], [0.48, 2.35, 1.44], [10.04, 8.89, 9.14], [7.26, 3.99, 9.99], [2.98, 4.72, 8.33], [4.79, 5.53, 3.51], [2.85, 4.13, 1.8], [9.68, 6.64, 6.69], [0.48, 4.37, 6.67], [0.6, 0.07, 10.32], [0.02, 0.13, 3.13], [4.74, 8.08, 9.03], [0.87, 2.0, 8.1], [0.67, 6.59, 1.3], [7.81, 0.74, 1.81], [9.44, 4.22, 1.34], [3.76, 7.49, 6.58], [9.52, 1.81, 10.4], [4.73, 4.68, 10.66], [2.68, 1.69, 3.61], [0.99, 7.16, 8.45], [4.62, 8.6, 3.41]], "Zn": [[5.7, 0.57, 1.47], [9.28, 2.16, 1.34], [10.23, 2.49, 6.99], [4.05, 5.61, 7.02], [8.28, 2.63, 9.13], [0.48, 10.72, 1.23], [2.0, 10.78, 3.38], [5.14, 2.58, 7.5], [2.93, 4.13, 10.17], [8.61, 7.46, 4.93], [5.68, 2.89, 10.26], [2.97, 2.05, 1.57], [6.19, 10.58, 9.72], [10.66, 8.24, 7.34]]}}, "density": {"method": "The volume that VASP's r²SCAN+rVV10 gave after the learned potential's quench.", "known_error": "It was 4% from the measured density (root mean square) in 45 oxide glasses and dense films.", "g_per_cm3": 6.62}, "thermal_conductivity": {"method": "Calculated by the harmonic theory of Allen and Feldman, in r²SCAN+rVV10 without spin, by our plane-wave PAW DFT code. That relaxed the cell's atoms again at its volume, to 0.003 eV/Å, and found its force constants by perturbation theory, at 500 eV and Γ. They were interpolated to 4×4×4 wavevectors, with the long-ranged forces of the Born charges. A mode's diffusivity sums its couplings to the others by the heat flux, and we gave that sum's delta function a Gaussian's standard deviation of 0.94 meV, which is four spacings of the lower half of the modes. The modes have Bose–Einstein statistics, and the structure is frozen at every temperature. Anharmonicity, the long free paths of sound waves, any electrons' heat and a film's interfaces are left out.", "known_error": "It usually reads low, and it failed its check on films. For about 55 bulk oxide glasses at room temperature, it gave a median 0.8 of the measured value, and 0.65 to 1.1 for eight in ten. About a quarter of those were measured as diffusivities, which we multiplied by our own heat capacities. For 19 oxide and nitride films the median was 0.8 too, but that range was 0.5 to 1.6, and it predicted the changes between one laboratory's films no better than assuming none. In–Zn and In–Ga–Zn oxides read 0.45 to 0.75, and no oxide of Hf or Zr could be checked. Other temperatures are nearly unchecked, and the cold values can be much lower still, as Si₃N₄'s was at 100 K.", "at_300_k_w_per_m_k": 0.817, "along_x_y_and_z_at_300_k_w_per_m_k": [0.779, 0.84, 0.831], "by_temperature_w_per_m_k": {"100 K": 0.462, "150 K": 0.607, "200 K": 0.706, "250 K": 0.772, "300 K": 0.817, "400 K": 0.87, "500 K": 0.898, "600 K": 0.914}}, "dielectric_response": {"method": "Perturbation theory in r²SCAN+rVV10 by our DFT code, on a shifted 2×2×2 mesh, with the ions' part from the harmonic modes at Γ. One soft mode can dominate that part in a cell.", "known_error": "These weren't themselves checked against measurements. In 356 oxide cells both constants were a median 2% above those of a method in VASP, whose static constant erred by about 25% against measured oxides. That one was 1.6 to 1.8 times too high for five of nine films with much La or Zr, and only 0.4 to 0.6 of the four highest measured constants, those of Nb₂O₅, SrTa₂O₆, LaLuO₃ and a bismuth borate.", "electronic_dielectric_constant": 4.55, "static_dielectric_constant": 15.3, "mean_born_charges_e": {"In": 3.24, "O": -2.15, "Zn": 2.14}}, "notes_on_the_results": {"remarks": ["3 of the 6 melts showed Bragg peaks at first, and ended amorphous only when cooled again, faster."]}, "run_times": ["r²SCAN+rVV10 relaxation, perturbation theory with a field and Allen–Feldman sums in our DFT code (103 atoms): 777 s on 16 vCPUs (AMD EPYC)."]}